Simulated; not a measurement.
{"formula": "LiBaCeTe3", "space_group": "Cmcm", "property": "effective masses", "method": {"name": "r²SCAN+rVV10 without spin–orbit coupling or phonons, as the bare bands' conductivity masses, averaged over each edge's carriers at 300 K", "program": "The DFT code and BoltzTraP2 26.3.1", "known_error": "We have no test on magnets or on bands as narrow as its holes', whose masses depend strongly on the functional, and whose real carriers often hop as small polarons."}, "notes": ["A carrier's mass is the harmonic mean over directions.", "The distance to the next band is the least at one k-point, among the states within 0.1 eV of the edge.", "The masses are averaged over magnetic domains.", "Spin–orbit coupling on its heavy atoms can change the masses markedly.", "The moments are held in their order, which a real crystal may have lost at 300 K. Another order, even of nearly the same energy, can halve or double a heavy mass.", "Values are capped at 50 mₑ. A heavier mass is only rough, and the interpolation's noise can make it far too light.", "The remaining notes are on the crystal's structure and ground state.", "r²SCAN leaves the 4f electron of trivalent Ce at the Fermi level, which can make an insulator a metal. A partly filled 4f shell has several states in r²SCAN, and a calculation can end in one that is up to 0.1 eV per atom above the lowest.", "Beside the open 4f shell of trivalent Ce, Eu or Yb, the gap in r²SCAN+rVV10 usually opens at the 4f levels, and was 4 to 8 times too narrow in our tests on five oxides.", "r²SCAN+rVV10 can choose the wrong magnetic order, or give one to a crystal that really has none."], "caution": "Some of these results are doubtful; see the notes after them.", "structure": {"cell": {"a": 4.629, "b": 14.901, "c": 11.8}, "sites": [["Li", "4c", 0, 0.4724, 0.25], ["Ba", "4c", 0, 0.75, 0.25], ["Ce", "4a", 0, 0, 0], ["Te", "4c", 0, 0.0757, 0.25], ["Te", "8f", 0, 0.3604, 0.0641]], "relaxed_in": "r²SCAN+rVV10", "starting_structure": "a calculated one from the Open Quantum Materials Database"}, "values": {"electron_mass_mₑ": 0.63, "electron_masses_by_direction_mₑ": {"along a": 0.46, "along b": 0.61, "along c": 1.1}, "electron_density_of_states_mass_mₑ": 0.62, "effective_density_of_conduction_states_at_300_K_per_cm3": 1.2e+19, "distance_to_the_next_conduction_band_of_its_spin_eV": 0.18, "hole_mass_mₑ": "over 50", "hole_masses_by_direction_mₑ": {"along b": "over 50", "along a": "over 50", "along c": "over 50"}, "hole_density_of_states_mass_mₑ": 30, "effective_density_of_valence_states_at_300_K_per_cm3": 4.2e+21, "distance_to_the_next_valence_band_of_its_spin_eV": 0.0}, "ground_state": {"method": "r²SCAN+rVV10", "program": "dft", "energy_above_hull_meV_per_atom": 0, "magnetic_order": "antiferromagnetic"}, "notes_on_the_results": {"notes": ["Holes: 2100 mₑ along b, 2400 along a and 3100 along c, with a harmonic mean of 2500. Their density-of-states mass, with all bands and valleys, is 30.2 mₑ. At the edge's own wavevector, the next band of its spin lies 0.01 eV lower. Among the states within 0.1 eV of the edge, that vertical distance falls to zero.", "HSE06 puts a band edge in another valley, so the masses may differ from these.", "The gap of these bands, 0.78 eV, is well under HSE06's, 1.76, so their edges may be other states than the real ones, or have other shapes.", "The conduction band may be cerium's 4f, which r²SCAN misplaces.", "The magnetic cell is twice as large as the crystal's primitive cell. That folds the bands, so the next band can be the same one, brought from another wavevector.", "A check of the slopes at some points suggests that the interpolation makes the holes about 9% too heavy."]}, "run_times": {"this_property": ["r²SCAN+rVV10 single point with band energies, 6 runs (24 atoms, 48 k-points, spin-polarised): from 1.7 min (bands at 26 k-points) to 12 min (bands at 148 k-points) on 16 vCPUs (AMD EPYC), summing to 34 min.", "BoltzTraP2, band interpolation and Boltzmann transport (24 atoms, 20 bands, 292 irreducible k-points): 12 s on 4 vCPUs (AMD EPYC).", "Together these used 9.1 vCPU-hours."]}}